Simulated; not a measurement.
{"material": "amorphous Hf₈₆Ta₁₄ oxide", "family": "amorphous high-κ oxides", "design": {"base": "Hf", "second": "Ta", "second_percent": 14, "third": null, "third_percent": 0, "fourth": null, "fourth_percent": 0, "nitrogen": 0}, "nominal_atomic_percent": {"Hf": 28.01, "O": 67.43, "Ta": 4.56}, "method": "One cell of this glass, which learned potentials quenched from the melt and DFT then relaxed. One cell's values scatter about the glass's. Springs kept the hot anions from pairing. So fast a quench leaves more disorder than a real glass has, and the composition may really crystallise or unmix. VASP then calculated the cells in r²SCAN+rVV10 at one k-point, without spin. A cell counts as relaxed if no force is over 0.15 eV/Å. A learned potential proposes how the ions follow a strain or a field, and directions in which it slides are pinned. That can leave one cell's modulus a fifth too high. The moduli are Voigt's averages, an upper bound. Neighbours are counted within 1.32 times the cation's usual distance to its three nearest anions, and their means are over the cations. The mean bond length averages each kind of bond's median. The formation energy is from the elements' crystals and molecules, whose runs had their own cutoff and k-meshes, with no correction. The electrons' responses are plain r²SCAN's. The spectrum is of independent electrons on a finer mesh, with the empty bands raised by HSE06's shift. Tauc's line is fitted where α is 30,000 to 200,000 per cm, and no gap is given where it ends well below the cells' lowest transitions. The index is at 633 nm, from ε∞ in a finite field, with that spectrum's dispersion.", "check_against_measurements": {"summary": "Against measurements on dense films and bulk glasses of oxides and oxynitrides, this method's mean error, and its root-mean-square error in a change, were: density 1% low and 5% (45 cases); Young's modulus 18% low and 21% (29 cases); index 1% high and 3% (34 cases); dielectric constant κ 3% low and 37% (76 cases); Tauc gap 13% low and 23% (31 cases, and 1 with no value). Over amorphous materials of all sorts, they were 1% high and 2% for 50 bond lengths, and 1% high and 13% for 53 coordination numbers. No formation energy or thermal conductivity was compared.", "properties": {"density": {"bar": "met", "least_change_taken_as_resolved": "12%"}, "Young's modulus": {"bar": "missed, with an error in a change of 21% (23% among films), against a bar of 11% and 64% for predicting no change", "least_change_taken_as_resolved": "26%"}, "refractive index": {"bar": "missed, with an error in a change of 4.1% among films, against a bar of 3.5% and 19% for predicting no change", "least_change_taken_as_resolved": "7%"}, "dielectric constant κ": {"bar": "missed, with an error in a change of 37% (45% among films), against a bar of 15% and 90% for predicting no change", "least_change_taken_as_resolved": "57%"}, "Tauc gap": {"bar": "missed, with an error in a change of 23%, against a bar of 9% and 39% for predicting no change", "least_change_taken_as_resolved": "26%"}, "mean bond length": {"bar": "missed, with an error in a change of 2.7% among films, against a bar of 2% and 22% for predicting no change", "least_change_taken_as_resolved": "4%"}, "mean coordination number": {"bar": "missed, with an error in a change of 13% (15% among films), against a bar of 10% and 69% for predicting no change", "least_change_taken_as_resolved": "17%"}}}, "atoms_in_the_cell": {"Hf": 28, "O": 66, "Ta": 4}, "density_g_per_cm3": 9.757, "youngs_modulus_gpa": 146.023, "mean_coordination": 6.781, "mean_bond_length_angstrom": 2.117, "formation_energy_ev_per_atom": -3.636, "bulk_modulus_gpa": 161.791, "shear_modulus_gpa": 54.099, "failures": [], "structure_from_the_learned_potential": {"cubic_cell_side_angstrom": 10.529, "positions_angstrom": {"Hf": [[7.111, 7.058, 3.735], [0.635, 2.584, 1.785], [7.155, 1.859, 5.559], [7.498, 3.497, 8.333], [7.037, 9.286, 0.694], [5.051, 9.804, 3.819], [9.062, 5.443, 6.069], [4.005, 3.04, 8.51], [8.846, 0.286, 3.025], [7.839, 9.343, 5.954], [6.886, 3.96, 3.202], [5.075, 5.298, 0.635], [5.995, 0.247, 8.489], [1.912, 4.844, 5.838], [3.153, 6.969, 3.722], [3.969, 8.283, 0.538], [3.375, 7.716, 7.708], [0.013, 8.332, 1.444], [5.176, 5.178, 6.325], [10.389, 2.141, 5.425], [1.693, 10.466, 3.657], [7.789, 1.896, 0.488], [2.519, 0.665, 6.815], [0.399, 3.192, 8.874], [7.072, 7.014, 8.363], [3.844, 2.156, 1.244], [8.422, 5.644, 0.629], [3.714, 2.604, 4.197]], "O": [[8.464, 3.339, 6.379], [6.643, 5.138, 9.746], [5.413, 8.934, 1.894], [8.788, 9.289, 1.58], [5.187, 7.758, 4.213], [9.176, 6.859, 2.325], [7.516, 7.462, 10.324], [6.751, 8.996, 7.658], [10.311, 1.744, 7.412], [10.38, 4.443, 1.915], [1.031, 2.056, 10.399], [4.43, 1.173, 7.614], [1.913, 5.287, 3.838], [1.238, 4.827, 9.667], [10.507, 9.907, 10.288], [5.436, 9.492, 9.959], [8.487, 5.28, 4.021], [3.953, 3.795, 10.38], [2.005, 2.692, 5.531], [1.477, 7.231, 8.121], [6.237, 2.22, 9.612], [0.252, 4.754, 7.291], [2.178, 2.474, 8.064], [3.54, 1.078, 10.114], [0.015, 9.541, 3.191], [1.0, 0.267, 5.527], [4.387, 6.79, 9.864], [9.501, 1.448, 1.442], [6.711, 5.91, 1.937], [3.085, 8.995, 3.553], [3.436, 4.725, 7.491], [6.135, 5.397, 4.527], [5.717, 2.785, 4.555], [0.257, 1.574, 3.512], [9.145, 4.64, 9.395], [3.817, 4.408, 5.015], [2.008, 0.751, 1.695], [5.184, 3.654, 2.052], [7.837, 3.736, 1.292], [10.136, 6.895, 10.523], [9.039, 2.199, 9.37], [0.02, 6.535, 5.198], [1.233, 0.067, 8.406], [2.571, 3.035, 2.537], [9.104, 6.802, 7.858], [5.693, 3.428, 7.287], [4.577, 1.042, 2.692], [7.459, 1.26, 7.495], [9.315, 9.59, 7.411], [10.511, 4.098, 4.862], [8.816, 0.533, 5.174], [3.932, 6.567, 1.86], [7.883, 0.001, 9.761], [5.251, 6.898, 7.372], [3.033, 9.087, 9.382], [7.911, 7.349, 5.611], [7.449, 9.166, 3.816], [1.164, 7.177, 2.709], [3.326, 9.364, 6.758], [8.083, 2.36, 3.754], [7.068, 0.592, 1.797], [2.018, 8.887, 0.986], [7.24, 5.304, 7.201], [3.478, 0.681, 4.845], [6.159, 0.032, 5.439], [2.994, 6.716, 5.805]], "Ta": [[1.927, 10.464, 10.251], [9.703, 0.283, 8.671], [0.001, 5.732, 3.426], [0.181, 6.173, 8.85]]}}, "structure_relaxed_by_dft": {"cubic_cell_side_angstrom": 10.487, "positions_angstrom": {"Hf": [[7.057, 7.053, 3.733], [0.598, 2.632, 1.715], [7.101, 1.84, 5.645], [7.461, 3.55, 8.426], [7.083, 9.183, 0.735], [5.023, 9.759, 3.81], [8.951, 5.463, 6.111], [3.996, 2.977, 8.478], [8.852, 0.247, 3.051], [7.764, 9.297, 6.013], [6.889, 3.924, 3.262], [5.108, 5.221, 0.74], [5.939, 0.225, 8.503], [1.848, 4.835, 5.8], [3.106, 6.885, 3.683], [4.053, 8.24, 0.532], [3.251, 7.818, 7.445], [0.075, 8.308, 1.443], [5.171, 5.106, 6.303], [10.25, 2.121, 5.344], [1.769, 0.009, 3.582], [7.758, 1.805, 0.504], [2.488, 0.805, 6.677], [0.381, 3.21, 8.8], [6.815, 6.942, 8.499], [3.803, 2.076, 1.184], [8.474, 5.561, 0.713], [3.732, 2.78, 4.075]], "O": [[8.376, 3.343, 6.477], [6.672, 5.017, 9.776], [5.491, 8.744, 1.947], [8.827, 9.265, 1.596], [5.124, 7.686, 4.241], [9.121, 6.876, 2.357], [7.565, 7.385, 10.371], [6.639, 8.89, 7.717], [10.282, 1.739, 7.34], [10.204, 4.46, 1.859], [0.999, 2.076, 10.315], [4.428, 1.165, 7.527], [1.817, 5.193, 3.772], [1.26, 4.828, 9.594], [0.005, 9.882, 10.206], [5.426, 9.587, 10.085], [8.45, 5.254, 4.02], [4.018, 3.757, 10.347], [2.08, 2.759, 5.444], [1.431, 7.318, 8.126], [6.206, 2.146, 9.57], [0.228, 4.807, 7.258], [2.152, 2.494, 7.981], [3.5, 1.13, 9.928], [0.094, 9.533, 3.164], [0.988, 0.335, 5.434], [4.889, 6.84, 9.909], [9.467, 1.441, 1.449], [6.708, 5.817, 1.99], [3.085, 8.95, 3.463], [3.423, 4.62, 7.345], [6.18, 5.368, 4.566], [5.689, 2.808, 4.627], [0.289, 1.617, 3.453], [9.157, 4.603, 9.418], [3.81, 4.648, 4.824], [2.043, 0.726, 1.576], [5.061, 3.615, 2.221], [7.719, 3.634, 1.33], [10.139, 6.838, 0.063], [8.961, 2.198, 9.297], [10.453, 6.532, 5.204], [1.257, 0.05, 8.286], [2.513, 3.008, 2.441], [8.972, 6.749, 7.938], [5.711, 3.353, 7.287], [4.605, 0.947, 2.564], [7.522, 0.984, 7.461], [9.306, 9.463, 7.38], [10.417, 4.089, 4.89], [8.777, 0.498, 5.184], [3.865, 6.494, 1.777], [7.88, 10.446, 9.756], [5.065, 6.843, 7.316], [3.159, 9.028, 9.241], [7.871, 7.319, 5.6], [7.42, 9.138, 3.844], [1.162, 7.155, 2.736], [3.313, 9.447, 6.504], [8.128, 2.386, 3.899], [7.08, 0.548, 1.867], [2.053, 8.789, 0.863], [7.121, 5.331, 7.248], [3.471, 0.802, 4.698], [6.098, 0.033, 5.432], [2.727, 6.781, 5.726]], "Ta": [[1.949, 10.37, 10.094], [9.635, 0.274, 8.587], [10.427, 5.736, 3.457], [0.158, 6.204, 8.824]]}}, "run_times": ["melt and quench on the learned potential PET-MAD-S 1.6 (with VASP's single points, to correct its pressure), 5 runs (98 atoms): 3,164 to 7,635 s each on 4 vCPUs (AMD EPYC, Intel Xeon).", "r²SCAN+rVV10 relaxation in VASP, 6 runs (98 to 102 atoms): 410 to 1,609 s each on 16 vCPUs (AMD EPYC, Intel Xeon).", "r²SCAN response to a field in VASP, 4 runs (98 to 102 atoms): 1,669 to 2,129 s each on 16 vCPUs (AMD EPYC).", "r²SCAN+rVV10 force constants in VASP, 4 runs (98 to 102 atoms): 548 to 684 s each on 16 vCPUs (AMD EPYC, Intel Xeon).", "r²SCAN+rVV10 elastic constants in VASP, 6 runs (98 to 102 atoms): 1,200 to 2,119 s each on 16 vCPUs (AMD EPYC, Intel Xeon).", "HSE06 levels in VASP, 4 runs (98 to 102 atoms): 203 to 363 s each on 16 vCPUs (AMD EPYC, Intel Xeon).", "r²SCAN optical spectrum in VASP, 4 runs (98 to 102 atoms): 509 to 821 s each on 16 vCPUs (AMD EPYC, Intel Xeon).", "melt and quench on the learned potential PET-MAD-S 1.6 (102 atoms): 5,994 s on 4 vCPUs (AMD EPYC)."]}